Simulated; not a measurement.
{"formula": "Mg2NiTa2O8", "space_group": "C2/c", "property": "refractive index and optical absorption", "method": {"name": "r²SCAN+U by independent particles, moved to HSE06's gap, without excitons, local fields, phonons or spin–orbit coupling", "program": "dft", "known_error": "We have no test on magnets, and in our tests on 54 other crystals with direct gaps over 1.2 eV, it missed the refractive index measured below the gap by 3% on average."}, "notes": ["In a magnet one shift for all transitions is crude, and those within an ion's own shell, which colour many such crystals, are missing.", "The onsets share the error of HSE06's gap. In our tests on 44 magnetic insulators of 3d metals, HSE06 missed the measured gap, mostly an edge of absorption, by 0.7 eV on average, and was usually too wide.", "The remaining notes are on the crystal's structure and ground state.", "In our tests on oxides of divalent Mn or Ni, the gap in r²SCAN with a U was mostly too narrow, by up to 1.8 eV.", "r²SCAN+U can choose the wrong magnetic order, or give one to a crystal that really has none."], "caution": "The crystal's structure or ground state is in some doubt; see the notes after the results.", "values": {"refractive_index_at_long_wavelengths": 1.99, "electronic_permittivity": 3.97, "refractive_index_at_589_nm": 2.03, "refractive_index_at_589_nm_by_polarisation": {"along b": 2.02, "at 35° from a": 2.02, "at 35° from c": 2.06}, "birefringence_at_long_wavelengths": 0.04, "birefringence_at_589_nm": 0.042, "abbe_number": 38, "onset_of_direct_absorption_at_1_per_μm_eV": 5.34, "onset_above_band_gap_eV": 0.42, "onset_of_direct_absorption_at_10_per_μm_eV": 5.63, "direct_absorption_at_589_nm_per_μm": 0, "efficiency_of_an_ideal_solar_cell_0.5_μm_thick_by_direct_absorption_percent": 0.0}, "structure": {"cell": {"a": 18.773, "b": 5.912, "c": 5.131, "beta": 89.84}, "sites": [["Mg", "8f", 0.228, 0.1425, 0.2459], ["Ni", "4e", 0, 0.1424, 0.25], ["Ta", "8f", 0.1144, 0.3335, 0.7451], ["O", "8f", 0.0582, 0.1216, 0.5859], ["O", "8f", 0.0694, 0.3875, 0.0832], ["O", "8f", 0.1858, 0.3974, 0.4563], ["O", "8f", 0.1906, 0.1453, 0.8827]], "relaxed_in": "r²SCAN+U (U = 2.4 eV on Ni)", "starting_structure": "a calculated one from the Materials Project"}, "ground_state": {"method": "r²SCAN+U", "program": "dft", "energy_above_hull_meV_per_atom": 28, "magnetic_order": "ferromagnetic", "kind_of_order_is_decided_in_this_method": false}, "notes_on_the_results": {"notes": ["Every transition is moved up by 1.00 eV, which makes the least direct gap 5.30 eV, as in HSE06. The band gap in HSE06 is 4.92 eV, and without a phonon or the flip of a spin nothing is absorbed between the two.", "The transition across r²SCAN+U's least direct gap, at Γ, is weak: its Kane energy 2|p|²/m is 0.13 eV, as a mean over polarisations. The first transition at that point whose mean Kane energy is 1 eV or more lies 0.89 eV higher.", "Some polarisation reaches 1 per μm at 5.32 eV, and at 5.41 eV all of them do, a spread of 0.08 eV. The first polarisation lies along b and the last at 23° from a, 90° apart.", "Up to 12 eV, the mean ε₂, smoothed, has peaks of 5.2 at 7.4 eV and 4.2 at 10.0 eV.", "The remaining notes are on the crystal's structure and ground state.", "The magnetic order is undecided, since the lowest states are too close to rank with confidence."]}, "run_times": {"this_property": ["HSE06 single point with band energies (26 atoms, 25 k-points, bands at 7 k-points, spin-polarised): 64 s on 16 vCPUs (AMD EPYC).", "r²SCAN+U single point with independent-particle optics, 2 runs (26 atoms, 128 k-points, spin-polarised): 65 s (1 k-point for the optics, 71 empty bands) and 21 min (97 empty bands) on 16 vCPUs (AMD EPYC).", "Together these used 6.3 vCPU-hours."]}}